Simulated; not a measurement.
{"material": "amorphous Si₄₀B₃₇C₂₃ at 2.239 g/cm³", "family": "covalent amorphous films", "design": {"base": "Si", "second": "C", "second_percent": 23, "third": "B", "third_percent": 37, "fourth": null, "fourth_percent": 0, "packing": 90}, "nominal_atomic_percent": {"B": 37.0, "C": 23.0, "Si": 40.0}, "method": "One cell of this glass, which learned potentials quenched from the melt and DFT then relaxed. One cell's values scatter about the glass's. Springs hindered gas molecules from forming while it was hot, and where there is Si they also hinder any O from bonding to C or H. The density is an input. So fast a quench leaves far more dangling bonds than a real film has, and the composition may really crystallise or unmix. VASP then calculated the cells in r²SCAN+rVV10 at one k-point, without spin. A cell counts as relaxed if no force is over 0.15 eV/Å. A learned potential proposes how the ions follow a strain or a field, and directions in which it slides are pinned. That can leave one cell's modulus a fifth too high. The moduli are Voigt's averages, an upper bound. Neighbours are counted within 0.4 Å of the sum of their covalent radii but not across four-membered rings, and their means are over the atoms other than hydrogen. The mean bond length averages each kind of bond's median, and leaves out bonds to hydrogen. The formation energy is from the elements' crystals and molecules, whose runs had their own cutoff and k-meshes, with no correction. The electrons' responses are plain r²SCAN's. The spectrum is of independent electrons on a finer mesh, with the empty bands raised by HSE06's shift. The index is at 633 nm, from ε∞ in a finite field, with that spectrum's dispersion. A defect's absorption can pull a cell's index below √ε∞.", "check_against_measurements": {"summary": "Against measurements on deposited films, at their measured densities, this method's mean error, and its root-mean-square error in a change, were: Young's modulus 15% high and 31% (9 cases, and 4 with no value); index 31% high and 76% (10 cases, and 7 with no value); dielectric constant κ 4% low and 23% (13 cases, and 1 with no value). Over amorphous materials of all sorts, they were 1% high and 2% for 50 bond lengths, and 1% high and 13% for 53 coordination numbers. The index did no better than predicting no change. No formation energy or thermal conductivity was compared.", "properties": {"Young's modulus": {"bar": "missed, with an error in a change of 31%, against a bar of 22% and 143% for predicting no change", "least_change_taken_as_resolved": "37%"}, "dielectric constant κ": {"bar": "missed, with an error in a change of 23%, against a bar of 15% and 40% for predicting no change", "least_change_taken_as_resolved": "27%"}, "mean bond length": {"bar": "missed, with an error in a change of 2.7% among films, against a bar of 2% and 22% for predicting no change", "least_change_taken_as_resolved": "4%"}, "mean coordination number": {"bar": "missed, with an error in a change of 13% (15% among films), against a bar of 10% and 69% for predicting no change", "least_change_taken_as_resolved": "17%"}}, "failed": {"refractive index": "an error in a change of 76%, against a bar of 3.5% and 18% for predicting no change"}}, "atoms_in_the_cell": {"B": 38, "C": 23, "Si": 41}, "density_g_per_cm3": 2.239, "youngs_modulus_gpa": 132.105, "mean_coordination": 4.098, "mean_bond_length_angstrom": 1.97, "formation_energy_ev_per_atom": 0.395, "pressure_gpa": -3.84, "bulk_modulus_gpa": 94.859, "shear_modulus_gpa": 52.096, "hse06_gap_between_levels_at_gamma_ev": 0.405, "failures": ["It gave no response to a field. The electrons didn't reach self-consistency."], "structure_from_the_learned_potential": {"cubic_cell_side_angstrom": 11.089, "positions_angstrom": {"B": [[9.3, 2.266, 6.05], [0.568, 8.541, 3.391], [11.086, 6.36, 1.96], [7.738, 3.946, 4.74], [0.505, 8.989, 5.132], [1.167, 10.103, 2.611], [7.203, 6.838, 6.712], [9.977, 4.116, 8.503], [7.438, 7.04, 8.252], [8.34, 9.897, 6.469], [9.845, 5.951, 5.754], [10.2, 9.04, 4.156], [0.59, 7.801, 6.398], [0.473, 6.834, 0.246], [2.121, 0.77, 2.142], [5.895, 6.243, 2.009], [7.577, 9.271, 11.075], [2.153, 9.764, 9.274], [1.47, 10.81, 0.072], [7.05, 10.289, 1.412], [10.573, 4.934, 3.262], [7.621, 2.337, 0.375], [9.497, 5.528, 2.068], [6.538, 1.706, 5.77], [7.356, 3.778, 10.727], [3.901, 7.59, 9.541], [3.703, 5.404, 2.881], [2.244, 6.219, 7.505], [9.286, 10.098, 7.869], [0.107, 0.391, 8.968], [4.792, 6.281, 0.706], [1.737, 9.744, 4.268], [10.558, 9.948, 2.869], [2.748, 3.366, 4.521], [8.139, 5.41, 5.625], [6.93, 8.696, 1.556], [11.004, 10.567, 4.619], [8.316, 6.677, 1.589]], "C": [[1.31, 2.687, 4.631], [1.971, 6.924, 6.072], [7.041, 7.369, 2.247], [5.186, 5.817, 3.356], [10.167, 7.239, 6.544], [3.423, 5.733, 1.332], [10.827, 10.666, 7.69], [9.179, 9.572, 11.029], [1.284, 10.948, 9.777], [1.997, 10.428, 1.357], [2.609, 4.711, 3.759], [1.124, 5.2, 8.072], [10.857, 5.217, 4.802], [7.858, 2.555, 5.49], [3.389, 6.602, 8.498], [10.076, 1.324, 9.506], [7.516, 6.918, 5.262], [1.053, 7.108, 2.946], [10.332, 4.255, 10.063], [5.116, 6.914, 10.437], [0.194, 4.342, 7.549], [8.41, 6.747, 0.011], [3.365, 9.042, 10.0]], "Si": [[9.048, 2.265, 8.16], [8.914, 3.761, 3.033], [8.899, 8.252, 5.419], [4.252, 2.442, 0.398], [6.488, 4.131, 8.939], [2.133, 7.162, 1.365], [8.262, 5.177, 7.727], [2.903, 8.527, 5.57], [0.988, 9.319, 7.621], [6.715, 10.733, 5.811], [5.163, 10.132, 2.212], [4.116, 1.19, 2.447], [1.442, 6.044, 4.497], [1.127, 3.735, 2.963], [6.074, 4.153, 3.509], [3.345, 9.178, 0.843], [6.927, 7.493, 10.124], [6.237, 7.243, 3.983], [11.001, 3.548, 5.765], [2.878, 4.509, 11.075], [9.148, 10.546, 1.602], [1.316, 0.871, 4.068], [0.788, 5.32, 10.007], [5.104, 9.377, 4.504], [4.634, 2.236, 4.596], [9.911, 0.292, 6.212], [4.488, 10.147, 8.972], [8.938, 4.935, 0.058], [8.903, 10.886, 9.698], [5.174, 1.149, 9.621], [10.583, 2.544, 10.821], [6.609, 2.047, 7.857], [9.172, 1.909, 1.551], [9.911, 7.839, 10.668], [4.512, 5.415, 9.363], [6.067, 3.759, 1.16], [6.967, 0.482, 10.921], [3.409, 0.117, 5.054], [3.156, 10.232, 7.141], [9.251, 7.902, 8.053], [1.539, 2.438, 1.035]]}}, "structure_relaxed_by_dft": {"cubic_cell_side_angstrom": 11.089, "positions_angstrom": {"B": [[9.318, 2.338, 6.002], [0.615, 8.525, 3.435], [11.086, 6.331, 2.085], [7.766, 4.012, 4.763], [0.581, 9.063, 5.203], [1.146, 10.152, 2.69], [7.23, 6.798, 6.724], [9.968, 4.072, 8.521], [7.391, 7.236, 8.234], [8.325, 10.091, 6.325], [9.87, 5.981, 5.754], [10.225, 9.06, 4.281], [0.591, 7.765, 6.47], [0.43, 6.803, 0.329], [2.134, 0.849, 2.13], [5.97, 6.092, 2.022], [7.537, 9.285, 11.031], [2.293, 9.881, 9.226], [1.41, 10.793, 0.035], [7.064, 10.234, 1.388], [10.559, 4.939, 3.292], [7.759, 2.192, 0.287], [9.517, 5.571, 2.079], [6.506, 1.742, 5.682], [7.327, 3.648, 10.746], [3.88, 7.564, 9.564], [3.695, 5.444, 2.934], [2.221, 6.216, 7.537], [9.233, 10.276, 7.683], [0.089, 0.39, 8.901], [4.764, 6.185, 0.703], [1.814, 9.741, 4.292], [10.552, 9.846, 2.905], [2.759, 3.377, 4.54], [8.121, 5.456, 5.665], [6.861, 8.637, 1.535], [11.082, 10.584, 4.528], [8.335, 6.663, 1.542]], "C": [[1.284, 2.746, 4.649], [1.978, 6.945, 6.099], [7.041, 7.304, 2.198], [5.175, 5.869, 3.386], [10.173, 7.238, 6.605], [3.394, 5.75, 1.39], [10.78, 10.742, 7.582], [9.173, 9.524, 10.964], [1.28, 10.932, 9.704], [1.912, 10.487, 1.359], [2.618, 4.741, 3.811], [1.103, 5.212, 8.126], [10.84, 5.264, 4.823], [7.854, 2.611, 5.454], [3.373, 6.6, 8.503], [10.042, 1.28, 9.476], [7.591, 6.987, 5.269], [1.065, 7.097, 2.993], [10.313, 4.203, 10.111], [5.108, 6.868, 10.474], [0.161, 4.339, 7.586], [8.399, 6.687, 11.063], [3.372, 9.027, 10.022]], "Si": [[9.016, 2.274, 8.123], [8.972, 3.718, 3.028], [8.94, 8.321, 5.567], [4.321, 2.561, 0.403], [6.434, 4.061, 8.929], [2.115, 7.186, 1.395], [8.165, 5.158, 7.802], [3.087, 8.48, 5.554], [0.943, 9.416, 7.446], [6.673, 10.795, 5.63], [5.125, 10.115, 2.223], [4.163, 1.209, 2.4], [1.449, 6.049, 4.548], [1.108, 3.771, 3.02], [6.073, 4.197, 3.513], [3.282, 9.193, 0.87], [6.894, 7.459, 10.14], [6.299, 7.28, 3.98], [10.995, 3.6, 5.787], [2.824, 4.477, 0.066], [9.146, 10.43, 1.626], [1.421, 0.962, 4.111], [0.752, 5.289, 10.052], [5.167, 9.291, 4.473], [4.657, 2.276, 4.517], [9.899, 0.386, 6.022], [4.561, 10.119, 8.987], [8.868, 4.877, 0.001], [8.907, 10.82, 9.647], [5.127, 1.171, 9.604], [10.541, 2.487, 10.836], [6.576, 2.003, 7.818], [9.188, 1.821, 1.611], [9.916, 7.772, 10.623], [4.469, 5.416, 9.36], [6.064, 4.084, 1.103], [6.918, 0.388, 10.84], [3.334, 0.115, 5.078], [3.197, 10.183, 7.149], [9.364, 7.302, 8.277], [1.496, 2.512, 1.063]]}}, "run_times": ["melt and quenches on learned NEPs in LAMMPS, and an anneal on PET-MAD-S 1.6, 6 runs (97 to 102 atoms): 2,373 to 4,286 s each on 4 vCPUs (AMD EPYC, Intel Xeon).", "r²SCAN+rVV10 relaxation in VASP, 6 runs (97 to 102 atoms): 365 to 1,028 s each on 16 vCPUs (AMD EPYC, Intel Xeon).", "r²SCAN response to a field in VASP, with no result, 3 runs: 54 to 5,569 s each on 16 vCPUs (AMD EPYC, Intel Xeon).", "r²SCAN+rVV10 elastic constants in VASP, 6 runs (97 to 102 atoms): 643 to 1,664 s each on 16 vCPUs (AMD EPYC, Intel Xeon).", "HSE06 levels in VASP, 4 runs (97 to 102 atoms): 66 to 119 s each on 16 vCPUs (AMD EPYC, Intel Xeon).", "r²SCAN optical spectrum in VASP, 4 runs (97 to 102 atoms): 328 to 395 s each on 16 vCPUs (AMD EPYC).", "r²SCAN response to a field in VASP (98 atoms): 1,397 s on 16 vCPUs (Intel Xeon).", "a step, with no result: 315 s on 16 vCPUs (AMD EPYC)."]}